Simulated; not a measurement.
{"formula": "Ca2AlTiO6", "space_group": "P2_1/c", "property": "electric field gradients and quadrupole couplings", "method": {"name": "r²SCAN", "program": "dft", "known_error": "In our tests on 74 crystals, none a known magnet or with a U, 83 quadrupole couplings lay typically 10% from the measured ones, but small ones can be far off, and in four salts with nearly degenerate d orbitals Fe's Mössbauer splittings were mostly 1.6 to 3 times too large."}, "notes": ["The gradients are for atoms at rest. Vzz is the tensor's principal value of largest size. A coupling is the size of eQVzz/h, for the isotope's tabulated quadrupole moment Q (Stone, IAEA, INDC(NDS)-0833, 2021). A site's number counts its element's sites in the structure's order.", "The gradients are those of the magnetic state, whose order, uneven filling of the orbitals or slight distortion can give a site a gradient or an asymmetry that the structure's symmetry forbids. Where it makes a site's atoms differ, the largest is given. An NQR line leaves out the hyperfine field of that order, which would split it.", "The remaining notes are on the crystal's structure and ground state.", "r²SCAN can give a metal moments that are too large, or that the real one lacks, and can choose the wrong order."], "caution": "Some of these results are doubtful; see the notes after them.", "structure": {"cell": {"a": 5.326, "b": 5.352, "c": 9.234, "beta": 125.18}, "sites": [["Ca", "4e", 0.2453, 0.0243, 0.7496], ["Al", "2a", 0, 0, 0], ["Ti", "2d", 0.5, 0, 0.5], ["O", "4e", 0.1888, 0.225, 0.4723], ["O", "4e", 0.2481, 0.7176, 0.4725], ["O", "4e", 0.2996, 0.0092, 0.246]], "relaxed_in": "r²SCAN", "starting_structure": "a calculated one from the Alexandria database"}, "values": {"sites": {"Ca": {"Vzz_1e21_V_per_m2": -1.6, "asymmetry": 0.99, "isotope": "43Ca", "quadrupole_coupling_size_MHz": 1.57, "highest_NQR_line_MHz": 0.302}, "Al": {"Vzz_1e21_V_per_m2": 0.1, "asymmetry": 0.32, "Vzz_axis": "at 78° to its shortest bond (to O)", "isotope": "27Al", "quadrupole_coupling_size_MHz": 0.365, "highest_NQR_line_MHz": 0.107}, "Ti": {"Vzz_1e21_V_per_m2": 0.34, "asymmetry": 0.27, "isotope": "49Ti", "quadrupole_coupling_size_MHz": 2.04, "highest_NQR_line_MHz": 0.435}, "O1": {"Vzz_1e21_V_per_m2": -0.39, "asymmetry": 0.87, "isotope": "17O", "quadrupole_coupling_size_MHz": 0.241, "highest_NQR_line_MHz": 0.065}, "O2": {"Vzz_1e21_V_per_m2": -0.48, "asymmetry": 0.81, "isotope": "17O", "quadrupole_coupling_size_MHz": 0.297, "highest_NQR_line_MHz": 0.081}, "O3": {"Vzz_1e21_V_per_m2": 0.88, "asymmetry": 0.17, "isotope": "17O", "quadrupole_coupling_size_MHz": 0.547, "highest_NQR_line_MHz": 0.163}}}, "ground_state": {"method": "r²SCAN", "program": "dft", "energy_above_hull_meV_per_atom": 78, "magnetic_order": "ferromagnetic"}, "notes_on_the_results": {"notes": ["By Löwdin's projections, Al's p orbital along the axis of Vzz holds 0.46 electrons, and the two across it 0.46 each on average. These counts move charge from anions to cations, so they compare only between sites with like neighbours, and to about 0.03 electron. In our tests an imbalance of under 0.2 electron followed the gradient poorly.", "At Ca, Ti, O1, O2 and O3, a coarser mesh of k-points may change the gradient by up to a quarter, or by 0.04 × 10²¹ V/m² where it is small.", "Where the asymmetry is near 1, Vzz's sign and axis say little.", "The remaining notes are on the crystal's structure and ground state.", "The crystal's carriers and moments are those of holes in its anions' p bands. A functional without exact exchange spreads such holes too far, and so can a hybrid on the same symmetric structure. A real crystal would probably trap them, on single anions or in bonds between two, and not be a magnetic metal."]}, "run_times": {"this_property": ["r²SCAN single point with electric field gradients, 2 runs (20 atoms, spin-polarised): 73 s (420 k-points) and 1.9 min (840 k-points) on 16 vCPUs (Intel Xeon).", "r²SCAN single point (20 atoms, 420 k-points, spin-polarised): 1.9 min on 16 vCPUs (Intel Xeon).", "Together these used 82 vCPU-minutes."]}}